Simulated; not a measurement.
{"formula": "Al4SnS7", "space_group": "Pmn2_1", "property": "Bader charges", "method": {"name": "r²SCAN, with Bader's analysis of the density", "program": "our DFT code", "known_error": "In our tests on over 100 crystals, our DFT code's and VASP's mean charges of an element differed by 0.01 e in the median, and by about 0.3 e at most, in perchlorates, where our DFT code's match a calculation with all the electrons."}, "notes": ["Sites are numbered by element in the order of the structure's list, and are given only where an element's atoms differ by 0.05 e or more.", "A Bader charge is not an oxidation state: in a salt it's usually smaller, and in an alloy it also counts how the atoms share the space.", "Our own script averages the atoms' charges, and gives any maximum of the density on a bond between two like atoms of a non-metal or metalloid to those atoms.", "The values leave out spin–orbit coupling.", "The remaining notes are on the crystal's structure and ground state.", "The crystal lies 8 meV per atom above another structure of this formula, one built by analogy with a form of Ga₄SnS₇, in space group Pc.", "The gap in r²SCAN is typically 20 to 30% too narrow, by our tests."], "values": {"mean_charges_e": {"Al": 2.35, "Sn": 1.13, "S": -1.5}, "charges_of_unlike_sites_e": {"S1": -1.44, "S2": -1.41, "S3": -1.52, "S4": -1.61}, "mean_basin_volumes_Å3": {"Al": 5.2, "Sn": 31.0, "S": 33.4}}, "structure": {"cell": {"a": 14.981, "b": 6.389, "c": 5.983}, "sites": [["Al", "4b", 0.1231, 0.1596, 0], ["Al", "4b", 0.2465, 0.68, 0.0077], ["Sn", "2a", 0, 0.4821, 0.5304], ["S", "2a", 0, 0.3426, 0.1028], ["S", "4b", 0.1207, 0.1869, 0.6194], ["S", "4b", 0.1242, 0.8347, 0.1188], ["S", "4b", 0.2464, 0.338, 0.1242]], "relaxed_in": "r²SCAN", "starting_structure": "a calculated one from the Alexandria database"}, "ground_state": {"method": "r²SCAN", "program": "our DFT code", "energy_above_hull_meV_per_atom": 8, "magnetic_order": "none"}, "run_times": {"this_property": ["Our DFT code, r²SCAN single point with Bader charges (24 atoms, 80 k-points): 17 s on 16 vCPUs (AMD EPYC)."]}}